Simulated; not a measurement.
{"formula": "Ca2RhPuO6", "space_group": "P2_1/c", "property": "magnetic ground state among collinear orders", "method": {"name": "r²SCAN+U (U = 1 eV on Pu)", "program": "dft", "known_error": "Our tests don't give its error for the magnetic order of a compound of Np or Pu, and it can choose the wrong order, or give one to a crystal that really has none."}, "notes": ["The moments are spins alone, and a site's is that within a sphere whose radius is about 0.4 of its atom's shortest bond.", "A label such as O1 counts that element's sites, in the structure's order.", "The values with spin–orbit coupling rest on a further run, with no atom moved and the spins started along c. All the others leave it out. A small change in an actinide's spin doesn't show that the coupling matters little.", "The moments on plutonium are the spins alone, without the orbital moment, which opposes the spin and is usually as large or larger. The real moments on plutonium, and their order, may be quite different, or they may vanish."], "caution": "Some of these results are doubtful; see the notes after them.", "values": {"magnetic_order": "ferromagnetic", "kind_of_order_is_decided_in_this_method": true, "net_moment_μB_per_formula_unit": 3.0, "magnetisation_T": 0.28, "site_moments_μB": {"Rh": -0.07, "Pu": 2.9, "O1": -0.04, "O2": -0.05, "O3": -0.06}, "with_spin_orbit": {"sizes_of_spin_moments_μB": {"Pu": 2.69}, "net_spin_moment_μB_per_formula_unit": 2.86}, "without_it_on_the_same_k_points": {"sizes_of_spin_moments_μB": {"Pu": 2.9}, "net_spin_moment_μB_per_formula_unit": 3.0}, "list_of_orders": [{"order": "parallel spins", "energy_meV_per_magnetic_atom": 0}, {"order": "spins opposed in 2/3 of the Pu–Pu pairs at 5.57 Å, half at 5.68 Å and all at 5.76 Å", "energy_meV_per_magnetic_atom": 5.8}, {"order": "spins opposed in 2/3 of the Pu–Pu pairs at 5.57 Å, all at 5.68 Å and none at 5.76 Å", "energy_meV_per_magnetic_atom": 6.8}, {"order": "spins opposed in 1/3 of the Pu–Pu pairs at 5.57 Å, half at 5.68 Å and none at 5.76 Å", "energy_meV_per_magnetic_atom": 8.1}, {"order": "spins opposed in all of the Pu–Pu pairs at 5.57 Å, none at 5.68 Å and none at 5.76 Å", "energy_meV_per_magnetic_atom": 17.3}]}, "structure": {"cell": {"a": 5.565, "b": 5.761, "c": 9.531, "beta": 124.03}, "sites": [["Ca", "4e", 0.2243, 0.0578, 0.7458], ["Rh", "2a", 0, 0, 0], ["Pu", "2d", 0.5, 0, 0.5], ["O", "4e", 0.1342, 0.2058, 0.4438], ["O", "4e", 0.2334, 0.7005, 0.4402], ["O", "4e", 0.3549, 0.0428, 0.2423]], "relaxed_in": "r²SCAN+U (U = 1 eV on Pu)", "starting_structure": "a calculated one from the Alexandria database"}, "ground_state": {"method": "r²SCAN+U", "program": "dft", "energy_above_hull_meV_per_atom": 53}, "notes_on_the_results": {"notes": ["By their coarse meshes of k-points, the list's energies can be several meV off.", "This is the lowest state found from ten collinear starts. The list's distances and energies, per Pu, are from rougher runs with fewer k-points, on the structure relaxed from parallel spins. With the full k-points, and relaxed only where that promised a gain, the best other state lies 5.8 meV per Pu higher. The list leaves out further states, from +8.5 up.", "The electrons with a U may settle in several states, and this is the lowest that a search found in this cell."]}}